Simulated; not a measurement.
{"material": "Hf0.5Zr0.5O2, as a (011) film at 0% biaxial strain", "series": ["Hf0.5Zr0.5O2, in a cell of 32 formula units, as a film at 0% strain: the film's plane changes", "Fluorite oxides, in a cell of 32 formula units, as a (011) film at 0% strain: the host changes", "Hf0.5Zr0.5O2, in a cell of 32 formula units, as a (011) film: the strain changes"], "method": "Plane-wave PAW DFT in our DFT code, with static nuclei, in a neutral periodic cell of 32 formula units, Hf16Zr16O64. Structures were searched with the learned potential PET-MAD, which also proposed the steps, and relaxed on r²SCAN+rVV10's forces at the k-point (¼, ¼, ¼). Values in r²SCAN, PBEsol and LDA are each relaxed again in that functional, on its own lattice, and HSE06's are single points on the r²SCAN+rVV10 structures. Energies, gaps and charges are taken on four k-points that include Γ, after a search for lower electronic states, which also tries spin in the main method, and in the others if the gap is narrow. A gap is between the last filled and the first empty level there, a defect's included. The smooth cutoff is centred at 570 eV, or 510 eV in HSE06. The film is a bulk cell with no surfaces, whose plane is held at this strain from the same composition's stress-free polar phase (positive is tensile). It can stretch and shear out of that plane. The polar phase's long axis is a, its polar and spacer layers alternate along b, and its polar axis is c. Space groups are those of the pure oxides. Each phase was tested for a plateau by relaxing its atoms further, towards 0.001 eV/Å, and then its cell if they moved, and any fall of over 0.5 meV per formula unit was kept. The cations are in one fixed quasi-random arrangement. Coordinations are Hoppe's effective ones, with their weighted bond lengths. Each rival phase is clamped to the same plane, in the lowest of the orientations that fit it best. The polar phase has the film's named orientation, and is listed again in its own lowest one, which is the fair match for its rivals. Lattices are in the first one's axes. The other methods keep the main one's orientations, which needn't be their lowest, as the functionals differ in how far they favour a denser one. A phase that wasn't found may last in an orientation that fits less well. Two cells' levels are lined up by the mean electrostatic potential at their O atoms. There is no vibrational, surface or interface energy.", "known_errors": ["The checks against measurements give mean differences, for r²SCAN+rVV10 unless another method is named. Our marks were set beforehand. A value's is in brackets, and changes between compositions or stresses have to be within 50% of their size, with 80% going the right way.", "The polar phase's lattice constants, against measured ones of HfO2 with Ce, Y or Zr and of ZrO2: 0.6% off on 16 values (mark 1%). This met our marks.", "The HSE06 gap, against a film of Hf0.5Zr0.5O2: 6% too high on 1 value (mark 10%). This met our marks.", "The tetragonal phase's energy over the monoclinic's at 0 K, against the heats of that change in hot HfO2 and ZrO2: 28% too high on 2 values (mark 30%); the change is 98% off. This missed our marks.", "Whether the dopants with which one lab found a high remanent polarisation (Y, La, Sr, Ba, Nd, Sm and Er) favour polar over monoclinic HfO2, at 6.25%, more than those with a low one (Al, Ga, In, Mg, Co and Ni): 42 of 42 pairs go the right way. This met our marks. The order within either group wasn't tested.", "Which way HfO2's phases move with more Y, Sr, Ba, Mg or Ce, against experiment: 5 of 6 go the right way. This met our marks. The wrong one is Mg's.", "Other dopants weren't checked, nor the effects of vacancies or strain.", "VASP's r²SCAN+rVV10 differs by 6% on 23 energies (of 36 meV per formula unit on average).", "In undoped crystals, on 33 energies (of 47 meV per formula unit on average), the differences from the RPA are 6% for r²SCAN+rVV10, 33% for r²SCAN, 13% for PBEsol, 35% for LDA and 50% for HSE06.", "A doped cell's stress-free phases are searched twice, the second time harder. So a lower form may remain.", "Another quasi-random arrangement of the dopants changed 84 energies between phases by 24% on average, and 28 meV per formula unit at most."], "energy_over_the_polar_phase_meV_per_formula_unit": {"monoclinic (P2₁/c)": {"r²SCAN+rVV10": 65.3, "r²SCAN": 48.2, "PBEsol": 51.0, "LDA": 70.6, "HSE06": 31.5, "methods_agree_on_the_sign": "yes"}, "antipolar orthorhombic (Pbca)": {"r²SCAN+rVV10": -16.3, "r²SCAN": -12.3, "PBEsol": -13.6, "LDA": -15.6, "HSE06": -10.2, "methods_agree_on_the_sign": "yes"}, "tetragonal (P4₂/nmc)": {"r²SCAN+rVV10": 58.3, "r²SCAN": 59.3, "PBEsol": 55.9, "LDA": 49.3, "HSE06": 57.9, "methods_agree_on_the_sign": "yes"}, "best-oriented polar": {"r²SCAN+rVV10": 0.0, "r²SCAN": 0.0, "PBEsol": 0.0, "LDA": 0.0, "HSE06": 0.0, "methods_agree_on_the_sign": "too close to tell"}}, "lowest_of_these": {"r²SCAN+rVV10": "antipolar", "r²SCAN": "antipolar", "PBEsol": "antipolar", "LDA": "antipolar", "HSE06": "antipolar"}, "changes": {"from": "Hf0.5Zr0.5O2, stress-free", "the monoclinic (P2₁/c) phase's energy over that of the polar phase in the film's named orientation, in meV per formula unit": {"r²SCAN+rVV10": 104.2, "r²SCAN": 103.9, "PBEsol": 107.4, "LDA": 114.8, "HSE06": 97.1, "methods_agree_on_the_sign": "yes"}, "the antipolar orthorhombic (Pbca) phase's energy over that of the polar phase in the film's named orientation, in meV per formula unit": {"r²SCAN+rVV10": 0.5, "r²SCAN": 0.7, "PBEsol": 0.4, "LDA": 0.3, "HSE06": 0.3, "methods_agree_on_the_sign": "too close to tell"}, "the tetragonal (P4₂/nmc) phase's energy over that of the polar phase in the film's named orientation, in meV per formula unit": {"r²SCAN+rVV10": 4.4, "r²SCAN": 2.9, "PBEsol": 5.4, "LDA": 10.1, "HSE06": 3.7, "methods_agree_on_the_sign": "yes"}, "the polar phase's gap, in eV": {"r²SCAN+rVV10": 0.0, "r²SCAN": 0.0, "PBEsol": 0.0, "LDA": 0.0, "HSE06": 0.0, "methods_agree_on_the_sign": "too close to tell"}, "the polar phase's last filled and first empty levels, in eV": {"HSE06": [0.0, 0.0]}}, "phases": {"polar orthorhombic (Pca2₁)": {"search": "PET-MAD relaxed 1 start, of which 1 kept this phase, and r²SCAN+rVV10 refined 1.", "r²SCAN+rVV10": {"a_b_c_A": [5.25, 5.041, 5.064], "volume_per_cation_site_A3": 33.51, "by_element": {"Hf": {"coordination": 6.8, "bond_A": 2.133, "bader_charge_e": 2.73}, "Zr": {"coordination": 6.8, "bond_A": 2.146, "bader_charge_e": 2.69}, "O": {"coordination": 3.4, "bond_A": 2.138, "bader_charge_e": -1.36}}, "mean_anion_shifts_from_fluorite_A": {"tetragonal_along_a": 0.354, "polar_along_c": 0.287, "antipolar_along_c": 0.283}, "mean_stress_in_the_plane_GPa": 0.1}, "r²SCAN": {"a_b_c_A": [5.267, 5.051, 5.078]}, "PBEsol": {"a_b_c_A": [5.242, 5.034, 5.056]}, "LDA": {"a_b_c_A": [5.198, 4.997, 5.014]}, "gap_eV": {"r²SCAN+rVV10": 4.58, "r²SCAN": 4.58, "PBEsol": 4.03, "LDA": 4.05, "HSE06": 5.72}}, "monoclinic (P2₁/c)": {"search": "PET-MAD relaxed 2 starts, of which 2 kept this phase, and r²SCAN+rVV10 refined 2.", "r²SCAN+rVV10": {"a_b_c_A": [5.25, 5.098, 5.4], "angles_deg": [85.7, 89.9, 89.9], "volume_per_cation_site_A3": 36.03, "by_element": {"Hf": {"coordination": 6.3, "bond_A": 2.134, "bader_charge_e": 2.73}, "Zr": {"coordination": 6.3, "bond_A": 2.148, "bader_charge_e": 2.69}, "O": {"coordination": 3.2, "bond_A": 2.144, "bader_charge_e": -1.36}}, "mean_stress_in_the_plane_GPa": 10.6}, "r²SCAN": {"a_b_c_A": [5.267, 5.109, 5.418], "angles_deg": [85.7, 89.9, 89.9]}, "PBEsol": {"a_b_c_A": [5.242, 5.094, 5.394], "angles_deg": [85.7, 90.0, 89.9]}, "LDA": {"a_b_c_A": [5.198, 5.057, 5.343], "angles_deg": [85.7, 90.0, 90.0]}, "gap_eV": {"r²SCAN+rVV10": 4.56, "r²SCAN": 4.57, "PBEsol": 4.0, "LDA": 3.98, "HSE06": 5.65}, "last_filled_and_first_empty_levels'_shifts_from_the_polar_phase_eV": {"HSE06": [-0.1, -0.16]}}, "antipolar orthorhombic (Pbca)": {"search": "PET-MAD relaxed 2 starts, of which 2 kept this phase, and r²SCAN+rVV10 refined 2.", "r²SCAN+rVV10": {"a_b_c_A": [5.25, 5.013, 5.068], "angles_deg": [90.2, 90.0, 90.0], "volume_per_cation_site_A3": 33.35, "by_element": {"Hf": {"coordination": 6.9, "bond_A": 2.138, "bader_charge_e": 2.73}, "Zr": {"coordination": 6.8, "bond_A": 2.15, "bader_charge_e": 2.69}, "O": {"coordination": 3.5, "bond_A": 2.141, "bader_charge_e": -1.36}}, "mean_stress_in_the_plane_GPa": 1.0}, "r²SCAN": {"a_b_c_A": [5.267, 5.024, 5.081], "angles_deg": [90.3, 90.0, 90.0]}, "PBEsol": {"a_b_c_A": [5.242, 5.008, 5.061], "angles_deg": [90.2, 90.0, 90.0]}, "LDA": {"a_b_c_A": [5.198, 4.971, 5.019], "angles_deg": [90.2, 90.0, 90.0]}, "gap_eV": {"r²SCAN+rVV10": 4.52, "r²SCAN": 4.5, "PBEsol": 3.96, "LDA": 3.99, "HSE06": 5.65}, "last_filled_and_first_empty_levels'_shifts_from_the_polar_phase_eV": {"HSE06": [-0.12, -0.19]}}, "tetragonal (P4₂/nmc)": {"search": "PET-MAD relaxed 1 start, of which 1 kept this phase, and r²SCAN+rVV10 refined 1.", "r²SCAN+rVV10": {"a_b_c_A": [5.25, 5.056, 5.056], "angles_deg": [89.9, 90.0, 90.0], "volume_per_cation_site_A3": 33.56, "by_element": {"Hf": {"coordination": 6.4, "bond_A": 2.134, "bader_charge_e": 2.74}, "Zr": {"coordination": 6.5, "bond_A": 2.148, "bader_charge_e": 2.7}, "O": {"coordination": 3.2, "bond_A": 2.141, "bader_charge_e": -1.36}}, "mean_stress_in_the_plane_GPa": 1.6}, "r²SCAN": {"a_b_c_A": [5.267, 5.068, 5.069]}, "PBEsol": {"a_b_c_A": [5.242, 5.048, 5.048]}, "LDA": {"a_b_c_A": [5.198, 5.007, 5.007]}, "gap_eV": {"r²SCAN+rVV10": 4.86, "r²SCAN": 4.86, "PBEsol": 4.27, "LDA": 4.26, "HSE06": 5.98}, "last_filled_and_first_empty_levels'_shifts_from_the_polar_phase_eV": {"HSE06": [-0.17, 0.09]}}, "non-polar orthorhombic (Pbcn)": {"search": "PET-MAD relaxed 2 starts, of which 0 kept this phase, and r²SCAN+rVV10 refined 1.", "not_found": "In r²SCAN+rVV10 it relaxed to a structure nearer to the monoclinic phase. It ended 0.08 Å rms from the pure monoclinic phase, with 0 atoms over 0.7 Å from its sites, and 18% of the way to the Pbcn phase. That end lies at +65.2 meV per formula unit from the polar phase."}, "best-oriented polar": {"search": "PET-MAD relaxed 2 starts, of which 2 kept this phase, and r²SCAN+rVV10 refined 2.", "r²SCAN+rVV10": {"a_b_c_A": [5.25, 5.041, 5.064], "volume_per_cation_site_A3": 33.51, "by_element": {"Hf": {"coordination": 6.8, "bond_A": 2.133, "bader_charge_e": 2.73}, "Zr": {"coordination": 6.8, "bond_A": 2.146, "bader_charge_e": 2.69}, "O": {"coordination": 3.4, "bond_A": 2.138, "bader_charge_e": -1.36}}, "mean_stress_in_the_plane_GPa": 0.1}, "r²SCAN": {"a_b_c_A": [5.267, 5.051, 5.078]}, "PBEsol": {"a_b_c_A": [5.242, 5.034, 5.056]}, "LDA": {"a_b_c_A": [5.198, 4.997, 5.014]}, "gap_eV": {"r²SCAN+rVV10": 4.58, "r²SCAN": 4.58, "PBEsol": 4.03, "LDA": 4.05, "HSE06": 5.72}, "last_filled_and_first_empty_levels'_shifts_from_the_polar_phase_eV": {"HSE06": [0.0, 0.0]}}}, "r²SCAN+rVV10_structure_of_the_polar_phase": {"cell_A": [[10.501, 0.0, 0.0], [-0.002, 10.081, 0.002], [-0.002, 0.001, 10.128]], "fractional_positions": {"Hf": "0.0159 0.0089 0.0001; 0.0159 0.0094 0.4998; 0.9835 0.2406 0.7494; 0.0161 0.5090 0.5007; 0.9842 0.7411 0.2505; 0.2662 0.2419 0.5001; 0.2660 0.7411 0.4998; 0.4839 0.2417 0.2505; 0.4842 0.2416 0.7503; 0.5164 0.5087 0.0003; 0.5161 0.5086 0.5002; 0.4841 0.7405 0.2501; 0.7338 0.0095 0.7502; 0.7659 0.2407 0.9996; 0.7659 0.2412 0.5003; 0.7661 0.7417 0.0006", "Zr": "0.9844 0.2415 0.2504; 0.0145 0.5085 0.9996; 0.9839 0.7425 0.7502; 0.2343 0.0078 0.2503; 0.2340 0.0090 0.7490; 0.2658 0.2417 0.9997; 0.2346 0.5086 0.2504; 0.2344 0.5081 0.7494; 0.2652 0.7411 0.9998; 0.5158 0.0086 0.0000; 0.5153 0.0092 0.4995; 0.4849 0.7412 0.7498; 0.7345 0.0085 0.2496; 0.7341 0.5081 0.2501; 0.7343 0.5076 0.7502; 0.7660 0.7420 0.4999", "O": "0.1331 0.1434 0.1250; 0.1167 0.1448 0.3763; 0.1325 0.1462 0.6247; 0.1150 0.1448 0.8749; 0.0656 0.4105 0.1814; 0.1826 0.4105 0.4328; 0.0645 0.4104 0.6814; 0.1837 0.4109 0.9319; 0.1327 0.6450 0.1264; 0.1164 0.6456 0.3761; 0.1338 0.6447 0.6245; 0.1162 0.6445 0.8754; 0.0654 0.9098 0.1805; 0.1835 0.9107 0.4330; 0.0647 0.9120 0.6802; 0.1831 0.9113 0.9312; 0.3843 0.1061 0.1259; 0.3663 0.1075 0.3753; 0.3834 0.1072 0.6250; 0.3670 0.1064 0.8746; 0.3160 0.3389 0.1819; 0.4327 0.3410 0.4304; 0.3158 0.3386 0.6807; 0.4342 0.3407 0.9297; 0.3844 0.6052 0.1252; 0.3669 0.6063 0.3756; 0.3835 0.6056 0.6241; 0.3672 0.6048 0.8756; 0.3166 0.8385 0.1821; 0.4334 0.8396 0.4303; 0.3153 0.8393 0.6798; 0.4332 0.8400 0.9308; 0.6334 0.1460 0.1254; 0.6166 0.1467 0.3755; 0.6337 0.1457 0.6259; 0.6174 0.1456 0.8749; 0.5648 0.4106 0.1811; 0.6830 0.4105 0.4327; 0.5646 0.4104 0.6808; 0.6834 0.4100 0.9328; 0.6330 0.6454 0.1254; 0.6155 0.6446 0.3755; 0.6333 0.6438 0.6253; 0.6165 0.6446 0.8767; 0.5658 0.9101 0.1822; 0.6839 0.9116 0.4320; 0.5659 0.9119 0.6823; 0.6844 0.9104 0.9308; 0.8834 0.1055 0.1241; 0.8666 0.1061 0.3761; 0.8830 0.1049 0.6250; 0.8664 0.1050 0.8749; 0.8156 0.3394 0.1793; 0.9322 0.3409 0.4319; 0.8153 0.3379 0.6812; 0.9329 0.3390 0.9294; 0.8833 0.6068 0.1256; 0.8678 0.6057 0.3756; 0.8840 0.6052 0.6254; 0.8653 0.6068 0.8760; 0.8158 0.8386 0.1815; 0.9341 0.8411 0.4298; 0.8152 0.8403 0.6818; 0.9334 0.8401 0.9328"}}, "run_times": ["one phase's search with PET-MAD, and its r²SCAN+rVV10 relaxations in our DFT code, 5 runs (96 atoms): 59 to 85 s each on 4 vCPUs (AMD EPYC).", "tighter r²SCAN+rVV10 relaxations of the phases in our DFT code, 6 runs (96 atoms): 55 to 124 s each on 8 vCPUs (AMD EPYC 9755, Intel Xeon).", "one phase's r²SCAN+rVV10 relaxations in our DFT code as a clamped film, with starts and steps from PET-MAD, 6 runs (96 atoms): 96 to 123 s each on 8 vCPUs (AMD EPYC 9755, Intel Xeon).", "r²SCAN+rVV10 single points in our DFT code, with a search for lower electronic states and Bader charges (96 atoms): 1,734 s on 8 vCPUs (AMD EPYC 9755).", "the phases, bands and saddle relaxed again in r²SCAN, in our DFT code, with steps from PET-MAD (96 atoms): 1,611 s on 8 vCPUs (AMD EPYC 9755).", "tighter r²SCAN relaxations of the phases in our DFT code (96 atoms): 311 s on 8 vCPUs (AMD EPYC 9755).", "r²SCAN single points in our DFT code, with a search for lower electronic states (96 atoms): 806 s on 8 vCPUs (AMD EPYC 9755).", "the phases, bands and saddle relaxed again in PBEsol, in our DFT code, with steps from PET-MAD (96 atoms): 1,075 s on 8 vCPUs (AMD EPYC 9755).", "tighter PBEsol relaxations of the phases in our DFT code (96 atoms): 180 s on 8 vCPUs (AMD EPYC 9755).", "PBEsol single points in our DFT code, with a search for lower electronic states (96 atoms): 220 s on 8 vCPUs (AMD EPYC 9755).", "the phases, bands and saddle relaxed again in LDA, in our DFT code, with steps from PET-MAD (96 atoms): 1,689 s on 8 vCPUs (AMD EPYC 9755).", "tighter LDA relaxations of the phases in our DFT code (96 atoms): 176 s on 8 vCPUs (AMD EPYC 9755).", "LDA single points in our DFT code, with a search for lower electronic states (96 atoms): 189 s on 8 vCPUs (AMD EPYC 9755).", "HSE06 single points in our DFT code, with a search for lower electronic states (96 atoms): 70 s on one H100."]}